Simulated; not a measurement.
{"material": "amorphous Sb₄₂Ge₂₅Te₃₃", "family": "selector and phase-change alloys", "design": {"base": "Sb", "second": "Te", "second_percent": 33, "third": "Ge", "third_percent": 25, "fourth": null, "fourth_percent": 0}, "nominal_atomic_percent": {"Ge": 25.0, "Sb": 42.0, "Te": 33.0}, "method": "One cell of this glass, which learned potentials quenched from the melt and DFT then relaxed. One cell's values scatter about the glass's. The melts were cooled under a load, which was chosen to bring six trial glasses near their measured densities. So fast a quench leaves more disorder than a real glass has, and the composition may really crystallise or unmix. VASP then calculated the cells in r²SCAN+rVV10 at one k-point, without spin. A cell counts as relaxed if no force is over 0.15 eV/Å. A learned potential proposes how the ions follow a strain or a field, and directions in which it slides are pinned. That can leave one cell's modulus a fifth too high. The moduli are Voigt's averages, an upper bound. Neighbours are counted within 0.4 Å of the sum of their covalent radii but not across four-membered rings, and their means are over the atoms. The mean bond length averages each kind of bond's median. The formation energy is from the elements' crystals and molecules, whose runs had their own cutoff and k-meshes, with no correction. The electrons' responses are plain r²SCAN's. The spectrum is of independent electrons on a finer mesh, with the empty bands raised by HSE06's shift. Tauc's line is fitted where α is 100,000 to 400,000 per cm. The index is at 1550 nm, from that spectrum alone. The index leaves out the defects' absorption, below the Tauc gap or under 0.25 eV in r²SCAN. A nearly gapless cell's index can be a fifth from the others'.", "check_against_measurements": {"summary": "Against measurements on chalcogenide films and glasses, this method's mean error, and its root-mean-square error in a change, were: density 3% low and 4% (32 cases, and 1 with no value); Young's modulus 14% low and 20% (32 cases); index 7% high and 11% (18 cases); dielectric constant κ 4% high and 24% (8 cases, and 2 with no value); Tauc gap 22% low and 29% (27 cases). Over amorphous materials of all sorts, they were 1% high and 2% for 50 bond lengths, and 1% high and 13% for 53 coordination numbers. Between like materials the Tauc gap did no better than predicting no change. There were too few cases to judge dielectric constant κ. No formation energy or thermal conductivity was compared.", "properties": {"density": {"bar": "met", "least_change_taken_as_resolved": "10%"}, "Young's modulus": {"bar": "missed, with an error in a change of 20%, against a bar of 13% and 44% for predicting no change", "least_change_taken_as_resolved": "22%"}, "refractive index": {"bar": "missed, with an error in a change of 11%, against a bar of 3.5% and 22% for predicting no change", "least_change_taken_as_resolved": "13%"}, "mean bond length": {"bar": "missed, with an error in a change of 2.7% among films, against a bar of 2% and 22% for predicting no change", "least_change_taken_as_resolved": "4%"}, "mean coordination number": {"bar": "missed, with an error in a change of 13% (15% among films), against a bar of 10% and 69% for predicting no change", "least_change_taken_as_resolved": "17%"}}, "failed": {"Tauc gap, between like materials": "an error in a change of 29%, against a bar of 9% and 24% for predicting no change"}}, "atoms_in_the_cell": {"Ge": 25, "Sb": 42, "Te": 33}, "density_g_per_cm3": 5.784, "youngs_modulus_gpa": 31.058, "mean_coordination": 3.06, "mean_bond_length_angstrom": 2.775, "formation_energy_ev_per_atom": 0.08, "bulk_modulus_gpa": 23.486, "shear_modulus_gpa": 12.136, "failures": [], "structure_from_the_learned_potential": {"cubic_cell_side_angstrom": 14.667, "positions_angstrom": {"Ge": [[6.677, 11.92, 0.201], [7.828, 4.201, 9.559], [10.541, 14.418, 1.212], [3.963, 7.233, 7.841], [4.347, 0.242, 4.545], [5.247, 2.146, 3.214], [7.121, 13.506, 1.966], [7.035, 2.989, 4.661], [5.86, 9.936, 1.377], [8.083, 7.816, 8.306], [1.143, 2.054, 5.325], [8.751, 5.284, 11.564], [4.676, 8.857, 14.171], [3.389, 10.681, 10.006], [4.21, 1.319, 12.284], [0.02, 3.751, 4.024], [0.197, 13.082, 4.871], [3.845, 4.19, 3.695], [1.725, 4.622, 2.486], [5.085, 3.59, 12.22], [14.577, 2.777, 13.925], [13.428, 5.176, 5.605], [8.78, 9.868, 4.453], [10.037, 13.249, 8.246], [13.236, 11.299, 8.32]], "Sb": [[5.735, 12.711, 4.052], [0.984, 13.888, 10.987], [12.58, 2.755, 2.773], [6.632, 1.303, 1.029], [8.923, 5.381, 7.393], [5.539, 6.267, 4.068], [1.465, 7.223, 1.939], [12.289, 13.549, 4.585], [13.124, 0.81, 10.539], [12.844, 0.805, 13.432], [1.847, 0.157, 3.628], [10.528, 13.338, 13.411], [0.008, 8.871, 8.574], [8.753, 11.047, 13.514], [7.323, 13.353, 6.385], [9.366, 2.09, 1.834], [4.798, 12.477, 13.115], [13.097, 14.648, 1.955], [2.345, 1.649, 10.424], [11.029, 4.088, 5.029], [13.981, 7.815, 5.393], [9.91, 9.278, 9.744], [7.403, 3.992, 13.484], [11.381, 3.084, 9.174], [8.338, 1.405, 12.539], [8.525, 7.938, 12.033], [10.436, 6.092, 3.081], [10.708, 2.736, 13.666], [3.044, 5.058, 13.187], [10.354, 10.081, 0.997], [5.479, 9.838, 11.621], [4.385, 10.111, 3.634], [6.003, 11.309, 8.022], [12.676, 8.98, 12.179], [11.365, 4.677, 11.588], [14.652, 1.372, 7.627], [2.175, 7.801, 11.914], [5.964, 14.306, 11.186], [6.238, 4.8, 6.475], [2.284, 2.99, 0.469], [2.513, 11.706, 2.151], [3.585, 0.051, 14.559]], "Te": [[7.685, 4.857, 2.789], [1.014, 13.761, 13.797], [12.403, 7.323, 9.704], [13.01, 4.508, 0.52], [5.428, 0.765, 6.91], [10.753, 7.614, 13.857], [5.234, 3.726, 9.615], [1.931, 6.403, 9.46], [8.22, 11.776, 9.81], [11.968, 12.772, 10.268], [8.892, 1.181, 4.624], [0.171, 10.905, 3.463], [12.601, 11.612, 14.346], [3.031, 9.765, 7.518], [0.854, 10.343, 10.99], [14.075, 4.272, 7.99], [14.478, 7.066, 13.3], [4.794, 6.376, 0.34], [0.618, 12.837, 7.465], [10.512, 7.926, 5.208], [7.913, 8.527, 2.145], [6.887, 9.031, 6.27], [2.146, 7.535, 4.734], [12.095, 0.992, 6.467], [11.074, 11.19, 6.773], [5.889, 7.448, 9.868], [0.465, 3.593, 11.463], [9.483, 12.632, 2.801], [3.163, 3.488, 6.158], [2.386, 10.148, 14.429], [8.794, 1.733, 9.719], [13.351, 7.537, 2.608], [3.882, 13.216, 9.356]]}}, "structure_relaxed_by_dft": {"cubic_cell_side_angstrom": 14.734, "positions_angstrom": {"Ge": [[6.842, 12.021, 0.117], [7.871, 4.173, 9.627], [10.732, 14.465, 1.224], [3.81, 7.462, 8.063], [4.196, 0.47, 5.176], [5.185, 1.967, 3.373], [7.211, 13.484, 2.013], [7.089, 2.925, 4.609], [5.954, 10.047, 1.265], [7.911, 7.715, 8.469], [1.036, 2.058, 5.132], [8.788, 5.245, 11.646], [4.735, 8.949, 14.137], [3.134, 11.302, 10.467], [4.244, 1.323, 12.35], [14.665, 3.851, 3.926], [0.263, 13.185, 4.756], [3.917, 4.131, 3.734], [1.79, 4.674, 2.512], [5.06, 3.638, 12.302], [14.716, 2.727, 13.914], [13.441, 5.225, 5.587], [8.692, 9.87, 4.597], [10.075, 13.276, 8.188], [13.34, 11.423, 8.162]], "Sb": [[5.552, 12.955, 4.033], [1.059, 13.782, 11.089], [12.525, 2.827, 2.68], [6.581, 1.184, 1.167], [9.021, 5.374, 7.473], [5.564, 6.243, 4.226], [1.52, 7.324, 2.15], [12.408, 13.717, 4.562], [13.255, 0.655, 10.43], [12.939, 0.736, 13.339], [1.869, 0.154, 3.471], [10.718, 13.298, 13.478], [14.568, 8.939, 8.538], [8.877, 11.011, 13.535], [7.497, 13.073, 6.209], [9.386, 2.094, 1.715], [4.925, 12.674, 13.162], [13.355, 0.123, 2.024], [2.388, 1.498, 10.465], [11.08, 4.01, 5.161], [13.887, 7.885, 5.336], [9.813, 9.187, 9.856], [7.428, 3.92, 13.536], [11.455, 3.072, 9.22], [8.492, 1.379, 12.683], [8.456, 7.869, 12.147], [10.409, 5.959, 3.142], [10.933, 2.781, 13.644], [3.058, 5.153, 13.329], [10.387, 9.922, 0.991], [5.431, 10.05, 11.595], [4.563, 10.287, 3.542], [6.078, 11.411, 8.178], [12.524, 9.098, 12.197], [11.432, 4.749, 11.551], [0.07, 1.462, 7.542], [1.936, 8.046, 12.001], [6.122, 14.489, 11.242], [6.38, 4.658, 6.512], [2.323, 3.047, 0.469], [2.623, 11.856, 2.092], [3.678, 0.106, 14.693]], "Te": [[7.637, 4.842, 2.731], [1.089, 13.8, 13.91], [12.183, 7.369, 9.529], [13.171, 4.533, 0.371], [6.382, 0.742, 7.094], [10.615, 7.443, 14.003], [5.259, 3.81, 9.699], [1.751, 6.513, 9.626], [8.287, 12.014, 9.926], [12.049, 12.733, 10.178], [9.066, 1.274, 4.493], [0.249, 10.998, 3.314], [12.71, 11.424, 14.309], [2.932, 10.042, 8.014], [0.275, 10.266, 11.034], [14.22, 4.351, 7.933], [14.364, 7.283, 13.45], [4.892, 6.493, 0.343], [0.693, 12.991, 7.372], [10.435, 7.855, 5.219], [7.926, 8.594, 2.21], [6.768, 8.93, 6.358], [1.993, 7.488, 4.951], [12.161, 0.899, 6.639], [11.135, 11.191, 6.721], [5.666, 7.567, 10.087], [0.572, 3.544, 11.471], [9.622, 12.631, 2.784], [3.196, 3.197, 6.156], [2.459, 10.244, 14.474], [8.92, 1.715, 9.794], [13.403, 7.486, 2.532], [4.252, 13.502, 9.164]]}}, "run_times": ["melt and quench on a learned NEP in LAMMPS, and an anneal on PET-MAD-S 1.6, 6 runs (100 atoms): 655 to 1,111 s each on 4 vCPUs (AMD EPYC, Intel Xeon).", "r²SCAN+rVV10 relaxation in VASP, 6 runs (100 atoms): 522 to 984 s each on 16 vCPUs (AMD EPYC, Intel Xeon).", "r²SCAN response to a field in VASP (100 atoms): 9,656 s on 16 vCPUs (AMD EPYC).", "r²SCAN+rVV10 elastic constants in VASP, 6 runs (100 atoms): 825 to 1,583 s each on 16 vCPUs (AMD EPYC, Intel Xeon).", "HSE06 levels in VASP, 4 runs (100 atoms): 165 to 233 s each on 16 vCPUs (AMD EPYC).", "r²SCAN optical spectrum in VASP, 4 runs (100 atoms): 552 to 777 s each on 16 vCPUs (AMD EPYC).", "r²SCAN response to a field in VASP, with no result, 3 runs: 87 to 6,903 s each on 16 vCPUs (AMD EPYC, Intel Xeon)."]}